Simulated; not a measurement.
{"formula": "CuNbS3", "space_group": "Pnma", "property": "Seebeck coefficient against doping and temperature", "of": {"carriers": "electrons"}, "method": {"name": "Boltzmann equation at a constant relaxation time, on HSE06's bands with spin–orbit coupling, as our own script fitted them to its levels and r²SCAN's", "program": "The DFT code and BoltzTraP2 26.3.1", "known_error": "In our tests on 16 doped crystals with gaps under 1 eV in r²SCAN, it missed 66 measured coefficients by 20 μV/K in the median, and nine in ten by under 70."}, "notes": ["BoltzTraP2 interpolated the bands from 201 k-points that symmetry leaves distinct, and misses further points near the edges by about 2 meV.", "Each mass is that of one parabolic band with as many electrons and the same conductivity or Seebeck coefficient. Those are of the electrons alone, and count the undoped crystal's own among them.", "The values without an axis are for grains of all orientations side by side.", "While one sign of carrier conducts, the coefficient depends on how the relaxation time changes with energy, and not on its length. The second set of values has scattering in proportion to the density of states, which in doped crystals missed measurements by more, nearly always falling short, and sometimes had the wrong sign.", "The highest power factor is sought among the dopings of 10¹⁷ to 10²¹ per cm³ that give the coefficient the carriers' own sign, and leave the Fermi level within 0.5 eV of the gap.", "Doping only moves the Fermi level in the static crystal's bands, which is crude at 10²¹ per cm³. Phonon drag and polarons are left out, and whether the crystal can be so doped or so heated isn't calculated.", "The remaining notes are on the crystal's structure and ground state.", "r²SCAN puts Cu's and Ag's filled d levels too high, so such a compound's gap is typically 0.6 to 1.1 eV too narrow, and can close."], "caution": "Some of these results are doubtful; see the notes after them.", "values": {"net_doping_per_cm3": [1e+18, 1e+19, 1e+20, 1e+21], "seebeck_coefficient_microvolt_per_K": {"300 K": [-649, -451, -256, -74], "600 K": [-716, -519, -321, -131], "900 K": [-200, -540, -358, -163]}, "seebeck_coefficient_with_scattering_by_density_of_states_microvolt_per_K": {"300 K": [-612, -415, -228, -79], "600 K": [-701, -505, -309, -124], "900 K": [-23, -521, -351, -160]}, "seebeck_coefficient_by_axis_microvolt_per_K": {"a": {"300 K": [-603, -405, -207, -25], "600 K": [-654, -459, -261, -68], "900 K": [313, -429, -292, -95]}, "b": {"300 K": [-669, -470, -274, -82], "600 K": [-732, -534, -335, -140], "900 K": [-420, -559, -369, -171]}, "c": {"300 K": [-629, -431, -236, -55], "600 K": [-689, -492, -294, -102], "900 K": [56, -495, -327, -131]}}, "conductivity_over_relaxation_time_1e18_per_ohm_m_s": {"300 K": [0.015, 0.15, 1.5, 14], "600 K": [0.015, 0.15, 1.5, 14], "900 K": [0.031, 0.14, 1.4, 14]}, "conductivity_over_relaxation_time_by_axis_1e18_per_ohm_m_s": {"a": {"300 K": [0.012, 0.11, 1.1, 5.1], "600 K": [0.0071, 0.071, 0.68, 4.3], "900 K": [0.024, 0.054, 0.49, 3.5]}, "b": {"300 K": [0.031, 0.31, 3.2, 35], "600 K": [0.034, 0.34, 3.4, 36], "900 K": [0.064, 0.36, 3.5, 36]}, "c": {"300 K": [0.0034, 0.034, 0.33, 2.4], "600 K": [0.0027, 0.027, 0.26, 2.2], "900 K": [0.0066, 0.023, 0.22, 1.9]}}, "undoped_seebeck_coefficient_microvolt_per_K": {"600 K": 324, "900 K": 179}, "undoped_seebeck_coefficient_with_scattering_by_density_of_states_microvolt_per_K": {"600 K": 594, "900 K": 307}, "undoped_seebeck_coefficient_by_axis_microvolt_per_K": {"a": {"600 K": 736, "900 K": 527}, "b": {"600 K": -77, "900 K": -83}, "c": {"600 K": 503, "900 K": 402}}, "undoped_conductivity_over_relaxation_time_1e18_per_ohm_m_s": {"600 K": 0.00075, "900 K": 0.031}, "undoped_conductivity_over_relaxation_time_by_axis_1e18_per_ohm_m_s": {"a": {"600 K": 0.00098, "900 K": 0.034}, "b": {"600 K": 0.0011, "900 K": 0.052}, "c": {"600 K": 0.00018, "900 K": 0.0077}}, "undoped_carriers_of_each_sign_per_cm3": {"600 K": 1.7e+16, "900 K": 8e+17}, "fermi_level_above_the_conduction_band_bottom_eV": {"300 K": [-0.13, -0.07, -0.01, 0.1], "600 K": [-0.31, -0.19, -0.07, 0.09], "900 K": [-0.48, -0.33, -0.15, 0.07]}, "conductivity_mass_in_electron_masses": {"300 K": [1.8, 1.8, 1.8, 2.0], "600 K": [1.9, 1.9, 1.9, 2.0], "900 K": [2.0, 2.0, 2.0, 2.0]}, "seebeck_mass_in_electron_masses": {"300 K": [3.4, 3.3, 3.3, 2.5], "600 K": [2.8, 2.8, 2.8, 2.5], "900 K": [2.5, 2.5, 2.5, 2.3]}, "highest_power_factor_over_relaxation_time_1e10_W_per_m_K2_s": {"300 K": 13, "600 K": 25, "900 K": 37}, "doping_at_that_power_factor_per_cm3": {"300 K": 3e+20, "600 K": 6e+20, "900 K": 9e+20}, "seebeck_coefficient_at_that_power_factor_microvolt_per_K": {"300 K": -162, "600 K": -166, "900 K": -169}, "gap_of_these_bands_eV": 1.01}, "structure": {"cell": {"a": 9.542, "b": 3.512, "c": 11.926}, "sites": [["Cu", "4c", 0.2287, 0.25, 0.2132], ["Nb", "4c", 0.3944, 0.25, 0.8657], ["S", "4c", 0.277, 0.25, 0.3988], ["S", "4c", 0.4182, 0.25, 0.0986], ["S", "4c", 0.4157, 0.25, 0.6748]], "relaxed_in": "r²SCAN", "starting_structure": "a calculated one from the Open Quantum Materials Database"}, "ground_state": {"method": "r²SCAN", "program": "dft", "energy_above_hull_meV_per_atom": 0, "magnetic_order": "none"}, "notes_on_the_results": {"notes": ["The bands are r²SCAN's, corrected by a fit to HSE06's own levels at 50 k-points. Near the edges the fit misses a point that is left out of it by about 19 meV, on average.", "The bands have a gap of 1.01 eV, against a gap of 0.51 eV in r²SCAN with spin–orbit coupling.", "Within 0.3 eV of their bottom, the conduction bands have minima at the zone-boundary point k = (0, 0, 0.5) (one valley, shared by 2 bands), at Γ (one valley, 0.14 eV higher) and at Γ (one valley, 0.18 eV higher). Here k is in the reciprocal axes of the conventional cell. Near the valence band's top the fit misses one of HSE06's own levels by 51 meV. Valleys with a barrier of under 15 meV between them count as one.", "The undoped crystal's own electrons and holes change the coefficient by 10 μV/K or more up to 10¹⁹ per cm³ at 900 K, and the second set's often at heavier doping and lower temperature too. Those values hang on the gap, and on giving electrons and holes the same relaxation time.", "The undoped values hang on the gap, and the coefficient above all on the assumption that electrons and holes have the same relaxation time. At 600 K they hold only for a perfect crystal, since a real one's defects can outnumber so few carriers. At 300 K the gap is too wide for the sums to give them."]}, "run_times": {"this_property": ["r²SCAN+SOC single point with band energies, 8 runs (20 atoms, 60 k-points): from 13 s (bands at 4 k-points) to 95 s (bands at 50 k-points) on 16 vCPUs, summing to 6.6 min.", "Gaussian-process model of a hybrid's correction to the bands, 4 runs: 2 to 3 s each on 4 vCPUs (AMD EPYC), summing to 9 s.", "HSE06+SOC single point with band energies, 6 runs (20 atoms, 12 k-points, light settings): from 72 s to 3.7 min (both of those: bands at 9 k-points) on 32 vCPUs, summing to 14 min.", "BoltzTraP2, band interpolation and Boltzmann transport (20 atoms, 19 bands, 201 irreducible k-points): 10 s on 4 vCPUs (AMD EPYC).", "BoltzTraP2, band interpolation and search for valleys (20 atoms, 19 bands, 201 irreducible k-points): 7 s on 4 vCPUs (AMD EPYC).", "Together these used 9.2 vCPU-hours."]}}